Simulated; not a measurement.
{"what": "The passage of one Cs atom through monolayer h-BN with a 21.8° tilt boundary of pentagons and heptagons, with N–N bonds.", "series": ["Metals through monolayer h-BN with a 21.8° tilt boundary of pentagons and heptagons, with N–N bonds (the metal changes)", "Cs through openings in monolayer h-BN (the opening changes)"], "method": "Plane-wave PAW DFT in our DFT code, with a smooth cutoff about 510 eV, Gaussian smearing of 0.01 eV, a dipole correction and a search for lower electronic states at each minimum and top. Structures, and every value that names no other method, are from r²SCAN+rVV10 on Γ alone, at its own lattice constant. The values of HSE06+rVV10, rev-vdW-DF2, RPBE are single points at those structures, and not their own minima or saddles. HSE06's rVV10 has our DFT code's own fitted damping. RPBE has no dispersion. The periodic cell is neutral, with one guest, and the sheet free-standing, with no substrate, metal film or field. Energies are static, with no zero-point or thermal terms, and with collinear spin and no spin–orbit coupling.", "search": "The learned potential PET-MAD-S 1.6 proposed the structures: it dropped the atom on up to ten spots of each face (or of one, where they're alike) and put it at 16 random places in the sheet, all within 2.3 Å of the defect's middle, and relaxed 8 ways through, of which 3 had their minima relaxed in DFT. The minima and tops given here were then relaxed in r²SCAN+rVV10, with every atom free and the cell fixed, the tops by a climbing elastic band. The atom was also dropped into the widest channel in r²SCAN+rVV10 itself. The path is the lowest over all those hops, which may be joined through copies by symmetry. Hops that looked far lower than the highest weren't climbed. No path was tried on which the atom stays behind in place of one of the sheet's, so a lower route may exist.", "lab_check": "The barriers are unchecked, as we found no measured one for a metal's passage through a known opening. Against related measurements, mostly on supported sheets or bulk crystals, r²SCAN+rVV10 missed two of our marks. Taking a top under the free atom's energy plus 0.3 eV as passable, it gave 4 of 5 reported outcomes (3 of them inferred with DFT's help), but not the only one that was blocked, Au at bilayer silica. For K on graphene it gave a binding 46% (0.46 eV) stronger, and a height just over 7% lower, than those on graphite, against marks of 25% and 7%. It met our marks on 6 bond lengths in graphene's holes (1.2% off on average; 4 are EXAFS fits of N-doped carbon powders) and on adatoms' sites and magnetism (5 of 6 right, but not Co's site).", "known_errors": "The search can miss a lower path or minimum. A second one, with other random starts and twice the effort, moved 5 of 58 random cases' barriers by over 0.1 eV: one down by 0.4 eV (53%), and four up by 8 to 14%. Another learned potential led DFT to a barrier over 0.1 eV lower in 2 of 27 (by 4 to 5%), and to such a deeper minimum in 1 of 28 (by 7% of its binding). Cells about twice as large moved 10 barriers by 0.05 eV on average (1.5% of their mean, but 45% of the smallest), and their binding energies by up to 7%, though the cases that depend most on the k-mesh weren't among them. In 4 cases VASP, on the same structures, differed by up to 0.02 eV in the barrier (at most 8%) and up to 0.13 eV in the binding energy (29% of that one).", "definitions": "A minimum counts if the guest has pulled none of the sheet's atoms from its place and lies within 3.1 Å of the defect's axis, or else only where no other was found. A landing is the lowest such one that an atom dropped from that side relaxed into, which can lie within the sheet, or at which the proposed paths stopped at over 0.5 Å from the middle on that side, if the way from there has the same top. A barrier is the path's top over that landing, so it leaves out the energy to get away again afterwards. The binding energy is the free atom's and the empty sheet's, less that of the deepest minimum that counts, which needn't lie on the path. A height is over the sheet's middle plane, as that lies about the atom. The solid metal is bcc Cs.", "empty_sheet": {"cell": "B48N48", "unstrained_lattice_constant_A": 2.499, "faces_are_alike": false, "widest_straight_channel_radius_to_the_nuclei_A": 1.58, "buckling_A": 2.12, "cell_moment_muB": {"r²SCAN+rVV10": 0.0, "HSE06+rVV10": 0.0, "rev-vdW-DF2": 0.0, "RPBE": 0.0}, "highest_filled_and_lowest_empty_level_from_the_upper_vacuum_eV": {"r²SCAN+rVV10": [-5.38, -2.06], "HSE06+rVV10": [-5.95, -1.81]}, "about": "The cell holds two opposed boundaries, 9.7 Å apart, and its sides were relaxed before the guest came. The second has the other element's like bonds, and the levels can be its."}, "free_atom_moment_muB": {"r²SCAN+rVV10": 1.0, "HSE06+rVV10": 1.0, "rev-vdW-DF2": 1.0, "RPBE": 1.0}, "outcome": "On the way from below the atom meets a trap, out of which it has to climb about 9.8 eV in r²SCAN+rVV10, more than the barrier from that side.", "energies": {"barrier_from_above_eV": {"r²SCAN+rVV10": 9.6, "HSE06+rVV10": 10.18, "rev-vdW-DF2": 9.24, "RPBE": 8.7}, "barrier_from_below_eV": {"r²SCAN+rVV10": 9.59, "HSE06+rVV10": 10.17, "rev-vdW-DF2": 9.23, "RPBE": 8.77}, "binding_energy_eV": {"r²SCAN+rVV10": 0.54, "HSE06+rVV10": 0.13, "rev-vdW-DF2": 0.36, "RPBE": 0.19}, "top_over_the_free_atom_eV": {"r²SCAN+rVV10": 9.26, "HSE06+rVV10": 9.85, "rev-vdW-DF2": 8.88, "RPBE": 8.83}, "top_over_the_deepest_minimum_eV": {"r²SCAN+rVV10": 9.8, "HSE06+rVV10": 9.98, "rev-vdW-DF2": 9.24, "RPBE": 9.02}, "deepest_minimum_over_the_solid_metal_eV": {"r²SCAN+rVV10": 0.24}, "top_over_the_solid_metal_eV": {"r²SCAN+rVV10": 10.04}, "deepest_minimum_over_an_adatom_on_the_perfect_sheet_eV": {"r²SCAN+rVV10": -0.26, "HSE06+rVV10": 0.16, "rev-vdW-DF2": -0.06, "RPBE": -0.29}, "top_over_an_adatom_on_the_perfect_sheet_eV": {"r²SCAN+rVV10": 9.54, "HSE06+rVV10": 10.13, "rev-vdW-DF2": 9.18, "RPBE": 8.73}}, "agreement": {"barrier_from_above": "The 4 functionals span 1.48 eV (15% of r²SCAN+rVV10's value), and agree on the sign.", "binding_energy": "The 4 functionals span 0.41 eV (76% of r²SCAN+rVV10's value), and agree on the sign.", "top_over_the_free_atom": "The 4 functionals span 1.02 eV (11% of r²SCAN+rVV10's value), and agree on the sign."}, "rates": {"about": "log₁₀ of the passages a second of an atom at the upper landing, by Arrhenius's law with an assumed, and not calculated, attempt frequency of 10¹³ per second. It leaves out getting away on the far side, and the atom's leaving by easier ways.", "at_100_C": {"r²SCAN+rVV10": -116.7, "HSE06+rVV10": -124.5, "rev-vdW-DF2": -111.8, "RPBE": -104.5, "spread_in_decades": 20.0}, "at_400_C": {"r²SCAN+rVV10": -58.9, "HSE06+rVV10": -63.2, "rev-vdW-DF2": -56.2, "RPBE": -52.1, "spread_in_decades": 11.1}}, "landing_from_above": {"height_A": 3.26, "nearest_neighbours_A": {"N": [3.41, 3.41], "B": [3.65, 3.65]}, "guest_hirshfeld_moment_muB": 0.69, "guest_bader_charge_e": 0.22, "largest_move_of_a_sheet_atom_A": 0.03, "cell_moment_muB": {"r²SCAN+rVV10": 1.0, "HSE06+rVV10": 1.0, "rev-vdW-DF2": 1.0, "RPBE": 1.0}, "highest_filled_and_lowest_empty_level_from_the_upper_vacuum_eV": {"r²SCAN+rVV10": [-2.31, -2.25], "HSE06+rVV10": [-2.34, -1.99]}}, "landing_from_below": {"height_A": -3.32, "nearest_neighbours_A": {"N": [3.33, 3.33]}, "guest_hirshfeld_moment_muB": 0.71, "guest_bader_charge_e": 0.22, "largest_move_of_a_sheet_atom_A": 0.04, "cell_moment_muB": {"r²SCAN+rVV10": 1.0, "HSE06+rVV10": 1.0, "rev-vdW-DF2": 1.0, "RPBE": 0.71}, "highest_filled_and_lowest_empty_level_from_the_upper_vacuum_eV": {"r²SCAN+rVV10": [-2.1, -2.1], "HSE06+rVV10": [-2.09, -1.88]}}, "deepest_minimum": {"height_A": -2.91, "nearest_neighbours_A": {"N": [2.86, 2.86], "B": [3.37]}, "guest_hirshfeld_moment_muB": 0.0, "guest_bader_charge_e": 0.88, "sheet_bonds_opened": ["N–N from 1.43 to 2.16 Å"], "largest_move_of_a_sheet_atom_A": 0.89, "cell_moment_muB": {"r²SCAN+rVV10": 1.0, "HSE06+rVV10": 1.0, "rev-vdW-DF2": 1.0, "RPBE": 1.0}, "highest_filled_and_lowest_empty_level_from_the_upper_vacuum_eV": {"r²SCAN+rVV10": [-4.29, -2.42], "HSE06+rVV10": [-5.01, -2.11]}}, "top_of_the_path": {"height_A": -0.08, "nearest_neighbours_A": {"B": [2.21, 2.56, 2.9, 2.97, 3.1, 3.29], "N": [2.38, 2.48, 2.55, 2.85, 2.93]}, "guest_hirshfeld_moment_muB": 0.08, "guest_bader_charge_e": 0.82, "sheet_bonds_opened": ["N–N from 1.43 to 3.51 Å", "B–N from 1.48 to 4.17 Å"], "largest_move_of_a_sheet_atom_A": 2.15, "cell_moment_muB": {"r²SCAN+rVV10": 1.0, "HSE06+rVV10": 1.0, "rev-vdW-DF2": 1.0, "RPBE": 1.0}, "highest_filled_and_lowest_empty_level_from_the_upper_vacuum_eV": {"r²SCAN+rVV10": [-5.13, -4.12], "HSE06+rVV10": [-5.61, -3.97]}, "energy_of_bending_the_sheet_alone_eV": 10.71}, "path": {"about": "From above to below, in r²SCAN+rVV10. Energies count from the landing from above, and the images' include the smearing's entropy.", "steps": [{"minimum_eV": 0.0, "height_A": 3.26, "nearest_neighbours_A": {"N": [3.41, 3.41], "B": [3.65, 3.65]}}, {"hop": "climbed", "top_eV": 9.6, "images_height_A": [3.26, 2.95, 2.82, 2.78, -0.08, -2.94, -2.96, -2.93, -3.32], "images_eV": [0.0, 0.22, 0.28, 3.18, 9.6, 1.43, 0.1, -0.2, 0.01], "images_cell_moment_muB": [1.0, 1.0, 1.0, 1.0, 1.0, 1.0, 1.0, 1.0, 0.9], "its_dips_relaxed": [{"minimum_eV": -0.2, "height_A": -2.91, "nearest_neighbours_A": {"N": [2.86, 2.86], "B": [3.37]}}]}, {"minimum_eV": 0.01, "height_A": -3.32, "nearest_neighbours_A": {"N": [3.33, 3.33]}}], "crosses_this_far_from_the_axis_A": 0.5, "higher_paths_tops_eV": [9.66, 9.99]}, "structures": {"about": "Cartesian positions in Å, from r²SCAN+rVV10, of the guest and of 24 of the sheet's atoms about its way.", "cell": [[13.253, 0.0, 0.0], [0.0, 19.338, 0.0], [0.0, 0.0, 14.0]], "empty": ["B -2.83 1.11 -0.91", "N -1.46 0.71 -0.86", "N 0.97 1.36 -0.62", "B -0.44 1.68 -0.63", "N -0.94 3.06 -0.43", "N 1.41 3.86 -0.24", "B 1.88 2.52 -0.53", "B 3.79 -1.11 -0.91", "B -2.35 -3.40 -0.40", "N 3.30 2.40 -0.68", "N -0.94 -3.06 -0.43", "N 2.93 0.00 -1.04", "B 3.79 1.11 -0.91", "B -0.01 -4.13 -0.19", "N -1.46 -0.71 -0.86", "B -0.44 -1.68 -0.63", "N 0.97 -1.36 -0.62", "B 1.54 0.00 -0.78", "N 1.41 -3.86 -0.24", "B 1.88 -2.52 -0.53", "N 3.30 -2.40 -0.68", "N -3.33 -2.40 -0.68", "B -2.83 -1.11 -0.91", "N -3.70 0.00 -1.04"], "landing_from_above": ["Cs -1.99 0.00 2.46", "B -2.84 1.11 -0.91", "N -1.46 0.71 -0.83", "N 0.97 1.36 -0.63", "B -0.44 1.69 -0.62", "N -0.94 3.06 -0.43", "N 1.41 3.86 -0.24", "B 1.88 2.52 -0.53", "B 3.79 -1.11 -0.92", "B -2.35 -3.41 -0.41", "N 3.30 2.40 -0.68", "N -0.94 -3.06 -0.44", "N 2.93 0.00 -1.05", "B 3.79 1.11 -0.91", "B 0.00 -4.14 -0.19", "N -1.46 -0.71 -0.83", "B -0.44 -1.69 -0.63", "N 0.97 -1.36 -0.63", "B 1.54 0.00 -0.79", "N 1.41 -3.86 -0.25", "B 1.88 -2.52 -0.54", "N 3.30 -2.40 -0.69", "N -3.33 -2.40 -0.68", "B -2.84 -1.11 -0.91", "N -3.70 0.00 -1.03"], "landing_from_below": ["Cs -0.70 0.00 -4.06", "B -2.84 1.11 -0.92", "N -1.46 0.72 -0.90", "N 0.96 1.36 -0.62", "B -0.44 1.69 -0.63", "N -0.94 3.05 -0.42", "N 1.41 3.85 -0.24", "B 1.88 2.53 -0.53", "B 3.79 -1.11 -0.91", "B -2.35 -3.40 -0.39", "N 3.30 2.40 -0.67", "N -0.94 -3.06 -0.43", "N 2.93 0.00 -1.03", "B 3.79 1.11 -0.90", "B -0.01 -4.13 -0.18", "N -1.46 -0.72 -0.90", "B -0.44 -1.69 -0.63", "N 0.96 -1.36 -0.62", "B 1.54 0.00 -0.77", "N 1.41 -3.86 -0.24", "B 1.88 -2.53 -0.53", "N 3.30 -2.40 -0.68", "N -3.33 -2.39 -0.67", "B -2.84 -1.11 -0.92", "N -3.70 0.00 -1.05"], "deepest_minimum": ["Cs -0.05 0.03 -3.91", "B -2.80 1.17 -1.27", "N -1.45 1.09 -1.65", "N 0.93 1.39 -0.81", "B -0.49 1.81 -0.93", "N -0.94 3.10 -0.39", "N 1.40 3.85 -0.21", "B 1.86 2.53 -0.57", "B 3.79 -1.10 -0.94", "B -2.36 -3.40 -0.40", "N 3.29 2.40 -0.68", "N -0.94 -3.11 -0.45", "N 2.92 0.00 -1.08", "B 3.79 1.11 -0.92", "B -0.01 -4.14 -0.16", "N -1.45 -1.07 -1.67", "B -0.49 -1.80 -0.96", "N 0.93 -1.39 -0.84", "B 1.49 0.00 -0.91", "N 1.40 -3.86 -0.27", "B 1.86 -2.53 -0.62", "N 3.29 -2.40 -0.73", "N -3.32 -2.38 -0.73", "B -2.81 -1.16 -1.29", "N -3.66 0.01 -1.31"], "top_of_the_path": ["Cs 0.18 -0.49 -0.74", "B -2.67 0.94 0.10", "N -1.42 0.68 0.75", "N 1.03 1.46 1.15", "B -0.52 1.71 1.02", "N -0.92 3.09 0.96", "N 1.47 3.89 1.06", "B 1.98 2.57 1.08", "B 3.65 -1.06 -0.63", "B -2.47 -3.54 -1.47", "N 3.40 2.30 0.85", "N -1.09 -3.44 -1.92", "N 2.92 -0.05 0.18", "B 3.87 1.03 0.41", "B -0.08 -4.38 -1.47", "N -1.53 -1.02 -2.32", "B -0.67 -2.17 -2.48", "N 0.82 -2.05 -2.66", "B 1.68 0.36 0.64", "N 1.36 -4.07 -1.48", "B 1.80 -2.73 -1.84", "N 3.15 -2.27 -1.26", "N -3.38 -2.40 -1.43", "B -2.75 -1.09 -1.55", "N -3.44 -0.01 -0.75"]}, "run_times": ["relaxation with r²SCAN+rVV10 in our DFT code (2 atoms): 4 s on 8 vCPUs (AMD EPYC).", "starting structures, relaxed by the learned potential PET-MAD-S 1.6 (96 atoms): 104 s on 4 vCPUs (AMD EPYC).", "relaxation with r²SCAN+rVV10 in our DFT code (96 atoms): 42 s on 16 vCPUs (AMD EPYC).", "r²SCAN+rVV10 relaxations in our DFT code, with searches for lower electronic states, 15 runs (96 to 97 atoms): 32 to 564 s each on 16 vCPUs (AMD EPYC, AMD EPYC 9755, Intel Xeon).", "a search for resting places and paths, by the learned potential PET-MAD-S 1.6 (97 atoms): 1,098 s on 8 vCPUs (AMD EPYC).", "r²SCAN+rVV10 climbing elastic band in our DFT code, with a search for lower electronic states at its top, 3 runs (97 atoms): 2,226 to 3,127 s each on 16 vCPUs (AMD EPYC 9755, Intel Xeon).", "single points in our DFT code, with searches for lower electronic states, by r²SCAN+rVV10, rev-vdW-DF2, RPBE, 6 runs (1 to 97 atoms): 53 to 400 s each on 16 vCPUs (AMD EPYC, AMD EPYC 9755, Intel Xeon).", "HSE06+rVV10 single point in our DFT code, started from r²SCAN+rVV10's, with searches for lower electronic states, 4 runs (97 atoms): 20 to 24 s each on one H100.", "single points in our DFT code, with searches for lower electronic states, by r²SCAN+rVV10 (96 atoms): 155 s on 16 vCPUs (Intel Xeon).", "HSE06+rVV10 single point in our DFT code, started from r²SCAN+rVV10's, with searches for lower electronic states, 2 runs (1 to 96 atoms): 12 to 18 s each on one H200.", "r²SCAN+rVV10 relaxation of the solid metal in our DFT code (1 atoms): 27 s on 8 vCPUs (AMD EPYC)."]}